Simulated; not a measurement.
{"material": "amorphous Zr₀.₈Ti₀.₂O₁.₂₂N₀.₅₂ on GaN", "family": "amorphous insulators on GaN and silicon carbide", "design": {"channel": "GaN", "host": "Zr", "guest": "Ti", "share": 0.2, "nitrogen": 0.3}, "what": "one periodic stack of amorphous Zr₀.₈Ti₀.₂O₁.₂₂N₀.₅₂ and GaN(0001), with two interfaces", "formula": "Ga120Ti8Zr32H18N144O53", "method": "Quenched from the melt with the learned potential PET-MAD, and partly relaxed in r²SCAN with the channel's inner planes held. The barriers use this stack's line-up, HSE06 edges for the channel, and dielectric-dependent PBE0 edges for the vibrating glass. The channel is two mirrored halves, whose backs are capped with hydrogen and face each other across a gap.", "check_against_measurements": {"summary": "Barriers for holes were compared with 18 photoemission values from three groups, mostly of simple oxides on GaN. A change of insulator within one group's values was 0.63 eV off, against 1.03 eV for predicting no change, but among the metal oxides alone it was hardly better than predicting no change. Barriers for electrons failed the same check (1.6 eV off, no better than no change), and oxynitrides, the interface's own dipole and the other properties are unchecked.", "properties": {"barrier for holes": {"bar": "missed, with an error in a change of 0.63 eV, where 0.5 was allowed and predicting no change gives 1.03", "least_change_taken_as_resolved": "0.65 eV"}}, "failed": {"barrier for electrons": "an error in a change of 1.63 eV, against a bar of 0.50 and 1.60 for predicting no change"}}, "known_limit": "Against 12 measured cases on GaN and SiC, ten of this method's conduction edges were within about 0.8 eV, as often high as low. MgO's was about 3 eV too low, and that of an oxide of Al and Ti 1.5 eV too high. So a change in the barrier for electrons between insulators was no better than predicting none.", "caveats": ["By our own rule, a cell is partly crystallised if its cations' strongest Bragg peak is over half a perfect crystal's. Glassy ones have 0.15 to 0.4 of it, and some lie between.", "The hybrid's gaps of these glasses can miss those of real films by about 2 eV either way. Silica's is 9.9 eV against a measured 8.9 (Afanas'ev and Stesmans, 2000), and MgO's barriers on GaN are 2.3 eV for holes and 0.1 for electrons, against a measured 1.2 and 2.8 (Supardan and colleagues, 2019)."], "against_photoemission": "This very pair wasn't compared. In the check's ZrO₂ on GaN, the insulator's conduction edge over the channel's valence edge is 0.32 eV below one group's measured value, and the barrier for holes is 0.75 eV above one group's measured value. Nitrogen moves the valence edge, and this design may miss by another amount.", "quench_ps": 13.8, "partly_crystallised": false, "strongest_bragg_peak_of_the_cations": 0.44, "barriers_ev": {"electrons": 0.595, "holes": 0.035}, "r2scan_gap_at_one_k_point_ev": 1.91, "largest_force_left_ev_angstrom": 0.061, "structure_from_learned_potential": {"lattice_angstrom": [[9.567, 5.524, 0.0], [-9.567, 5.524, 0.0], [0.0, 0.0, 44.435]], "sites_fractional": [["Ga", 0.9993, 0.4978, 0.6315], ["Ga", 0.1687, 0.834, 0.6299], ["Ga", 0.0007, 0.9999, 0.6303], ["Ga", 0.1671, 0.3332, 0.6314], ["Ga", 0.333, 0.6655, 0.6318], ["Ga", 0.3317, 0.1653, 0.6297], ["Ga", 0.5003, 0.5007, 0.6308], ["Ga", 0.6694, 0.8323, 0.6324], ["Ga", 0.5017, 1.0, 0.631], ["Ga", 0.6663, 0.3317, 0.6303], ["Ga", 0.8326, 0.6642, 0.6296], ["Ga", 0.8354, 0.1662, 0.6314], ["N", 0.1663, 0.6656, 0.6174], ["N", 0.334, 0.9994, 0.6161], ["N", 0.1653, 0.1665, 0.6164], ["N", 0.3333, 0.4999, 0.6169], ["N", 0.5018, 0.8314, 0.6182], ["N", 0.4991, 0.3332, 0.6171], ["N", 0.6667, 0.6663, 0.6166], ["N", 0.8335, 0.9991, 0.6172], ["N", 0.6693, 0.1657, 0.617], ["N", 0.8345, 0.4989, 0.6162], ["N", 0.0013, 0.8334, 0.6166], ["N", 0.0004, 0.3328, 0.617], ["Ga", 0.1666, 0.6662, 0.573], ["Ga", 0.3335, 0.9998, 0.5725], ["Ga", 0.1663, 0.1668, 0.5726], ["Ga", 0.3333, 0.5001, 0.573], ["Ga", 0.5004, 0.8327, 0.5735], ["Ga", 0.5, 0.3337, 0.5728], ["Ga", 0.6665, 0.6669, 0.5728], ["Ga", 0.833, 0.9997, 0.573], ["Ga", 0.6673, 0.1665, 0.573], ["Ga", 0.8339, 0.5, 0.5726], ["Ga", 0.0002, 0.8334, 0.5726], ["Ga", 0.0, 0.3332, 0.573], ["N", 0.0, 0.5, 0.5586], ["N", 0.1667, 0.8333, 0.5586], ["N", 0.0, 0.0, 0.5586], ["N", 0.1667, 0.3333, 0.5586], ["N", 0.3333, 0.6667, 0.5586], ["N", 0.3333, 0.1667, 0.5586], ["N", 0.5, 0.5, 0.5586], ["N", 0.6667, 0.8333, 0.5586], ["N", 0.5, 0.0, 0.5586], ["N", 0.6667, 0.3333, 0.5586], ["N", 0.8333, 0.6667, 0.5586], ["N", 0.8333, 0.1667, 0.5586], ["Ga", 0.0, 0.5, 0.5145], ["Ga", 0.1667, 0.8333, 0.5145], ["Ga", 0.0, 0.0, 0.5145], ["Ga", 0.1667, 0.3333, 0.5145], ["Ga", 0.3333, 0.6667, 0.5145], ["Ga", 0.3333, 0.1667, 0.5145], ["Ga", 0.5, 0.5, 0.5145], ["Ga", 0.6667, 0.8333, 0.5145], ["Ga", 0.5, 0.0, 0.5145], ["Ga", 0.6667, 0.3333, 0.5145], ["Ga", 0.8333, 0.6667, 0.5145], ["Ga", 0.8333, 0.1667, 0.5145], ["N", 0.1667, 0.6667, 0.5001], ["N", 0.3333, 1.0, 0.5001], ["N", 0.1667, 0.1667, 0.5001], ["N", 0.3333, 0.5, 0.5001], ["N", 0.5, 0.8333, 0.5001], ["N", 0.5, 0.3333, 0.5001], ["N", 0.6667, 0.6667, 0.5001], ["N", 0.8333, 1.0, 0.5001], ["N", 0.6667, 0.1667, 0.5001], ["N", 0.8333, 0.5, 0.5001], ["N", 0.0, 0.8333, 0.5001], ["N", 1.0, 0.3333, 0.5001], ["Ga", 0.1667, 0.6667, 0.4561], ["Ga", 0.3333, 1.0, 0.4561], ["Ga", 0.1667, 0.1667, 0.4561], ["Ga", 0.3333, 0.5, 0.4561], ["Ga", 0.5, 0.8333, 0.4561], ["Ga", 0.5, 0.3333, 0.4561], ["Ga", 0.6667, 0.6667, 0.4561], ["Ga", 0.8333, 1.0, 0.4561], ["Ga", 0.6667, 0.1667, 0.4561], ["Ga", 0.8333, 0.5, 0.4561], ["Ga", 0.0, 0.8333, 0.4561], ["Ga", 1.0, 0.3333, 0.4561], ["N", 0.0, 0.5, 0.4417], ["N", 0.1667, 0.8333, 0.4417], ["N", 0.0, 0.0, 0.4417], ["N", 0.1667, 0.3333, 0.4417], ["N", 0.3333, 0.6667, 0.4417], ["N", 0.3333, 0.1667, 0.4417], ["N", 0.5, 0.5, 0.4417], ["N", 0.6667, 0.8333, 0.4417], ["N", 0.5, 0.0, 0.4417], ["N", 0.6667, 0.3333, 0.4417], ["N", 0.8333, 0.6667, 0.4417], ["N", 0.8333, 0.1667, 0.4417], ["Ga", 0.0, 0.5, 0.3976], ["Ga", 0.1667, 0.8333, 0.3976], ["Ga", 0.0, 0.0, 0.3976], ["Ga", 0.1667, 0.3333, 0.3976], ["Ga", 0.3333, 0.6667, 0.3976], ["Ga", 0.3333, 0.1667, 0.3976], ["Ga", 0.5, 0.5, 0.3976], ["Ga", 0.6667, 0.8333, 0.3976], ["Ga", 0.5, 0.0, 0.3976], ["Ga", 0.6667, 0.3333, 0.3976], ["Ga", 0.8333, 0.6667, 0.3976], ["Ga", 0.8333, 0.1667, 0.3976], ["N", 0.1667, 0.6667, 0.3832], ["N", 0.3333, 1.0, 0.3832], ["N", 0.1667, 0.1667, 0.3832], ["N", 0.3333, 0.5, 0.3832], ["N", 0.5, 0.8333, 0.3832], ["N", 0.5, 0.3333, 0.3832], ["N", 0.6667, 0.6667, 0.3832], ["N", 0.8333, 1.0, 0.3832], ["N", 0.6667, 0.1667, 0.3832], ["N", 0.8333, 0.5, 0.3832], ["N", 0.0, 0.8333, 0.3832], ["N", 1.0, 0.3333, 0.3832], ["H", 0.3333, 1.0, 0.3603], ["H", 0.1667, 0.1667, 0.3603], ["H", 0.3333, 0.5, 0.3603], ["H", 0.5, 0.8333, 0.3603], ["H", 0.6667, 0.6667, 0.3603], ["H", 0.6667, 0.1667, 0.3603], ["H", 0.8333, 0.5, 0.3603], ["H", 0.0, 0.8333, 0.3603], ["H", 1.0, 0.3333, 0.3603], ["Ga", 0.0001, 0.501, 0.9999], ["Ga", 0.1627, 0.8359, 0.998], ["Ga", 0.9976, 0.0027, 0.9983], ["Ga", 0.1709, 0.3396, 0.9961], ["Ga", 0.3327, 0.6696, 0.9982], ["Ga", 0.3328, 0.1692, 0.0003], ["Ga", 0.499, 0.5, 0.0012], ["Ga", 0.668, 0.8315, 0.9997], ["Ga", 0.498, 0.9986, 0.0012], ["Ga", 0.6651, 0.3315, 0.0014], ["Ga", 0.8346, 0.6669, 0.001], ["Ga", 0.8326, 0.1661, 0.0007], ["N", 0.1651, 0.6701, 0.0133], ["N", 0.3297, 0.9992, 0.014], ["N", 0.1647, 0.17, 0.013], ["N", 0.3325, 0.5041, 0.0141], ["N", 0.501, 0.8328, 0.0134], ["N", 0.4997, 0.3325, 0.0155], ["N", 0.668, 0.6666, 0.015], ["N", 0.8323, 0.0001, 0.0141], ["N", 0.6657, 0.164, 0.0151], ["N", 0.8333, 0.4992, 0.0144], ["N", 0.9984, 0.8369, 0.0139], ["N", 0.0019, 0.3343, 0.013], ["Ga", 0.1669, 0.6677, 0.0577], ["Ga", 0.3323, 0.9998, 0.0582], ["Ga", 0.1662, 0.1676, 0.0575], ["Ga", 0.3326, 0.5003, 0.0579], ["Ga", 0.5, 0.8326, 0.058], ["Ga", 0.4997, 0.333, 0.0589], ["Ga", 0.6668, 0.6666, 0.0586], ["Ga", 0.8336, 0.9998, 0.0582], ["Ga", 0.6667, 0.1661, 0.0589], ["Ga", 0.8336, 0.4999, 0.0586], ["Ga", 0.0003, 0.8344, 0.0581], ["Ga", 0.0013, 0.3336, 0.0577], ["N", 0.0, 0.5, 0.0729], ["N", 0.1667, 0.8333, 0.0729], ["N", 0.0, 0.0, 0.0729], ["N", 0.1667, 0.3333, 0.0729], ["N", 0.3333, 0.6667, 0.0729], ["N", 0.3333, 0.1667, 0.0729], ["N", 0.5, 0.5, 0.0729], ["N", 0.6667, 0.8333, 0.0729], ["N", 0.5, 0.0, 0.0729], ["N", 0.6667, 0.3333, 0.0729], ["N", 0.8333, 0.6667, 0.0729], ["N", 0.8333, 0.1667, 0.0729], ["Ga", 0.0, 0.5, 0.1169], ["Ga", 0.1667, 0.8333, 0.1169], ["Ga", 0.0, 0.0, 0.1169], ["Ga", 0.1667, 0.3333, 0.1169], ["Ga", 0.3333, 0.6667, 0.1169], ["Ga", 0.3333, 0.1667, 0.1169], ["Ga", 0.5, 0.5, 0.1169], ["Ga", 0.6667, 0.8333, 0.1169], ["Ga", 0.5, 0.0, 0.1169], ["Ga", 0.6667, 0.3333, 0.1169], ["Ga", 0.8333, 0.6667, 0.1169], ["Ga", 0.8333, 0.1667, 0.1169], ["N", 0.1667, 0.6667, 0.1313], ["N", 0.3333, 1.0, 0.1313], ["N", 0.1667, 0.1667, 0.1313], ["N", 0.3333, 0.5, 0.1313], ["N", 0.5, 0.8333, 0.1313], ["N", 0.5, 0.3333, 0.1313], ["N", 0.6667, 0.6667, 0.1313], ["N", 0.8333, 1.0, 0.1313], ["N", 0.6667, 0.1667, 0.1313], ["N", 0.8333, 0.5, 0.1313], ["N", 0.0, 0.8333, 0.1313], ["N", 1.0, 0.3333, 0.1313], ["Ga", 0.1667, 0.6667, 0.1753], ["Ga", 0.3333, 1.0, 0.1753], ["Ga", 0.1667, 0.1667, 0.1753], ["Ga", 0.3333, 0.5, 0.1753], ["Ga", 0.5, 0.8333, 0.1753], ["Ga", 0.5, 0.3333, 0.1753], ["Ga", 0.6667, 0.6667, 0.1753], ["Ga", 0.8333, 1.0, 0.1753], ["Ga", 0.6667, 0.1667, 0.1753], ["Ga", 0.8333, 0.5, 0.1753], ["Ga", 0.0, 0.8333, 0.1753], ["Ga", 1.0, 0.3333, 0.1753], ["N", 0.0, 0.5, 0.1898], ["N", 0.1667, 0.8333, 0.1898], ["N", 0.0, 0.0, 0.1898], ["N", 0.1667, 0.3333, 0.1898], ["N", 0.3333, 0.6667, 0.1898], ["N", 0.3333, 0.1667, 0.1898], ["N", 0.5, 0.5, 0.1898], ["N", 0.6667, 0.8333, 0.1898], ["N", 0.5, 0.0, 0.1898], ["N", 0.6667, 0.3333, 0.1898], ["N", 0.8333, 0.6667, 0.1898], ["N", 0.8333, 0.1667, 0.1898], ["Ga", 0.0, 0.5, 0.2338], ["Ga", 0.1667, 0.8333, 0.2338], ["Ga", 0.0, 0.0, 0.2338], ["Ga", 0.1667, 0.3333, 0.2338], ["Ga", 0.3333, 0.6667, 0.2338], ["Ga", 0.3333, 0.1667, 0.2338], ["Ga", 0.5, 0.5, 0.2338], ["Ga", 0.6667, 0.8333, 0.2338], ["Ga", 0.5, 0.0, 0.2338], ["Ga", 0.6667, 0.3333, 0.2338], ["Ga", 0.8333, 0.6667, 0.2338], ["Ga", 0.8333, 0.1667, 0.2338], ["N", 0.1667, 0.6667, 0.2482], ["N", 0.3333, 1.0, 0.2482], ["N", 0.1667, 0.1667, 0.2482], ["N", 0.3333, 0.5, 0.2482], ["N", 0.5, 0.8333, 0.2482], ["N", 0.5, 0.3333, 0.2482], ["N", 0.6667, 0.6667, 0.2482], ["N", 0.8333, 1.0, 0.2482], ["N", 0.6667, 0.1667, 0.2482], ["N", 0.8333, 0.5, 0.2482], ["N", 0.0, 0.8333, 0.2482], ["N", 1.0, 0.3333, 0.2482], ["H", 0.3333, 1.0, 0.2712], ["H", 0.1667, 0.1667, 0.2712], ["H", 0.3333, 0.5, 0.2712], ["H", 0.5, 0.8333, 0.2712], ["H", 0.6667, 0.6667, 0.2712], ["H", 0.6667, 0.1667, 0.2712], ["H", 0.8333, 0.5, 0.2712], ["H", 0.0, 0.8333, 0.2712], ["H", 1.0, 0.3333, 0.2712], ["O", 0.1876, 0.7075, 0.9103], ["O", 0.804, 0.5967, 0.9013], ["O", 0.8147, 0.7177, 0.7912], ["Zr", 0.4785, 0.8727, 0.8231], ["Ti", 0.7892, 0.0142, 0.8057], ["Zr", 0.3129, 0.9941, 0.8619], ["N", 0.0188, 0.1741, 0.7215], ["N", 0.3273, 0.1802, 0.7831], ["Zr", 0.5009, 0.3461, 0.7525], ["O", 0.1457, 0.5466, 0.8316], ["N", 0.092, 0.8448, 0.7763], ["N", 0.6196, 0.4224, 0.8247], ["Zr", 0.829, 0.9986, 0.7032], ["Ti", 0.4204, 0.291, 0.8213], ["N", 0.4431, 0.9075, 0.8674], ["N", 0.314, 0.3633, 0.8408], ["O", 0.6771, 0.3437, 0.671], ["Zr", 0.633, 0.6363, 0.8134], ["O", 0.8392, 0.8917, 0.8372], ["N", 0.3364, 0.1787, 0.9567], ["O", 0.6598, 0.6237, 0.8588], ["O", 0.9762, 0.4659, 0.9038], ["O", 0.1626, 0.833, 0.6735], ["N", 0.6371, 0.8478, 0.7915], ["Zr", 0.3054, 0.5023, 0.8045], ["O", 0.1398, 0.3564, 0.7776], ["O", 0.3189, 0.6901, 0.957], ["Ti", 0.3513, 0.35, 0.9386], ["Ti", 0.0065, 0.3142, 0.699], ["Zr", 0.9105, 0.6852, 0.7575], ["O", 0.5036, 0.5276, 0.6728], ["O", 0.0039, 0.9895, 0.6734], ["N", 0.3198, 0.8447, 0.729], ["Zr", 0.8199, 0.3105, 0.9325], ["N", 0.2031, 0.3737, 0.9528], ["O", 0.8325, 0.1622, 0.958], ["Zr", 0.6453, 0.4206, 0.8726], ["Zr", 0.6344, 0.1034, 0.8765], ["Zr", 0.1853, 0.6814, 0.7033], ["N", 0.8551, 0.326, 0.7269], ["O", 0.6648, 0.301, 0.9604], ["O", 0.9901, 0.012, 0.9555], ["Zr", 0.1312, 0.2011, 0.8677], ["Zr", 0.3116, 0.9838, 0.7698], ["Ti", 0.9858, 0.8175, 0.6907], ["N", 0.3231, 0.3225, 0.7245], ["N", 0.4669, 0.4855, 0.7861], ["N", 0.2964, 0.8924, 0.8159], ["O", 0.9714, 0.0259, 0.8953], ["O", 0.0434, 0.8411, 0.9003], ["N", 0.1716, 0.3308, 0.6742], ["O", 0.3912, 0.652, 0.9054], ["O", 0.6522, 0.2946, 0.7772], ["Zr", 0.3323, 0.4925, 0.701], ["Zr", 0.8153, 0.462, 0.6994], ["O", 0.4778, 0.9965, 0.9589], ["O", 0.1797, 0.035, 0.7245], ["Zr", 0.8145, 0.0029, 0.9267], ["N", 0.6961, 0.5198, 0.7298], ["N", 0.6708, 0.0734, 0.8301], ["O", 0.8361, 0.1838, 0.8998], ["O", 0.2416, 0.2055, 0.9049], ["Zr", 0.0112, 0.9171, 0.8117], ["Zr", 0.1852, 0.5222, 0.9266], ["O", 0.6668, 0.9785, 0.728], ["Zr", 0.8648, 0.7991, 0.8756], ["Zr", 0.4078, 0.5367, 0.8739], ["Zr", 0.6578, 0.1552, 0.7467], ["Zr", 0.6665, 0.654, 0.7016], ["O", 0.1287, 0.8416, 0.9562], ["O", 0.4574, 0.6607, 0.8349], ["O", 0.3104, 0.6512, 0.6736], ["O", 0.1575, 0.4928, 0.7211], ["Zr", 0.4949, 0.8092, 0.7541], ["Zr", 0.118, 0.7002, 0.8115], ["O", 0.7329, 0.804, 0.9045], ["O", 0.9952, 0.57, 0.773], ["O", 0.1534, 0.0471, 0.845], ["O", 0.6908, 0.8238, 0.9581], ["Zr", 0.9606, 0.3655, 0.7702], ["N", 0.3494, 0.0153, 0.9104], ["N", 0.8366, 0.6691, 0.6724], ["O", 0.5033, 0.6641, 0.7246], ["O", 0.861, 0.1615, 0.6738], ["O", 0.9989, 0.6756, 0.7162], ["O", 0.6231, 0.2503, 0.9078], ["O", 0.6161, 0.9669, 0.9127], ["O", 0.338, 0.6891, 0.7842], ["Zr", 0.6701, 0.6414, 0.9365], ["O", 0.1827, 0.4153, 0.8856], ["O", 0.7006, 0.8404, 0.6742], ["N", 0.5061, 0.494, 0.9592], ["O", 0.8119, 0.1599, 0.7768], ["O", 0.5036, 0.9865, 0.7752], ["Ti", 0.189, 0.1792, 0.6977], ["O", 0.8379, 0.6566, 0.9584], ["Zr", 0.3615, 0.0222, 0.6991], ["Zr", 0.4005, 0.8468, 0.921], ["Ti", 0.4757, 0.1435, 0.9389], ["O", 0.4963, 0.4541, 0.9017], ["O", 0.9986, 0.741, 0.8385], ["Zr", 0.0007, 0.6698, 0.927], ["O", 0.4867, 0.0071, 0.6712], ["O", 0.8917, 0.3754, 0.8123], ["O", 0.8601, 0.8254, 0.7212], ["O", 0.9934, 0.485, 0.6739], ["O", 0.9939, 0.4975, 0.9569], ["O", 0.3078, 0.1474, 0.6711], ["N", 0.475, 0.184, 0.8501], ["Ti", 0.6977, 0.2803, 0.82], ["Zr", 0.9817, 0.3911, 0.8583], ["N", 0.4825, 0.1615, 0.7314], ["Zr", 0.1463, 0.0172, 0.9289], ["Zr", 0.1439, 0.1767, 0.7621], ["N", 0.7681, 0.3377, 0.8601], ["O", 0.9876, 0.2247, 0.8452], ["N", 0.9753, 0.0476, 0.7862]]}, "structure_after_r2scan": {"lattice_angstrom": [[9.567, 5.524, 0.0], [-9.567, 5.524, 0.0], [0.0, 0.0, 44.435]], "sites_fractional": [["Ga", 0.9997, 0.4984, 0.632], ["Ga", 0.169, 0.8344, 0.6305], ["Ga", 0.0013, 0.0003, 0.631], ["Ga", 0.168, 0.3334, 0.6322], ["Ga", 0.3337, 0.6661, 0.6322], ["Ga", 0.3323, 0.1653, 0.6303], ["Ga", 0.5011, 0.5016, 0.6313], ["Ga", 0.6697, 0.8328, 0.6327], ["Ga", 0.5023, 0.0006, 0.6315], ["Ga", 0.6668, 0.3319, 0.6311], ["Ga", 0.833, 0.6646, 0.6303], ["Ga", 0.8361, 0.1669, 0.632], ["N", 0.1668, 0.6662, 0.6176], ["N", 0.3345, 0.9997, 0.6164], ["N", 0.1661, 0.1666, 0.6167], ["N", 0.334, 0.5004, 0.6171], ["N", 0.5022, 0.8321, 0.6182], ["N", 0.4996, 0.3336, 0.6175], ["N", 0.6673, 0.6669, 0.6167], ["N", 0.8344, 1.0, 0.6174], ["N", 0.67, 0.1663, 0.6173], ["N", 0.8347, 0.4991, 0.6165], ["N", 0.0017, 0.8338, 0.6168], ["N", 0.0013, 0.3334, 0.6174], ["Ga", 0.1666, 0.6663, 0.5733], ["Ga", 0.3335, 0.9999, 0.5728], ["Ga", 0.1664, 0.1669, 0.5729], ["Ga", 0.3332, 0.5, 0.5733], ["Ga", 0.5004, 0.833, 0.5737], ["Ga", 0.5001, 0.3337, 0.5732], ["Ga", 0.6666, 0.667, 0.573], ["Ga", 0.8333, 0.0, 0.5733], ["Ga", 0.6674, 0.1666, 0.5733], ["Ga", 0.8339, 0.4999, 0.5729], ["Ga", 0.0003, 0.8336, 0.5729], ["Ga", 0.0002, 0.3333, 0.5734], ["N", 0.0, 0.5, 0.5586], ["N", 0.1667, 0.8333, 0.5586], ["N", 0.0, 0.0, 0.5586], ["N", 0.1667, 0.3333, 0.5586], ["N", 0.3333, 0.6667, 0.5586], ["N", 0.3333, 0.1667, 0.5586], ["N", 0.5, 0.5, 0.5586], ["N", 0.6667, 0.8333, 0.5586], ["N", 0.5, 0.0, 0.5586], ["N", 0.6667, 0.3333, 0.5586], ["N", 0.8333, 0.6667, 0.5586], ["N", 0.8333, 0.1667, 0.5586], ["Ga", 0.0, 0.5, 0.5145], ["Ga", 0.1667, 0.8333, 0.5145], ["Ga", 0.0, 0.0, 0.5145], ["Ga", 0.1667, 0.3333, 0.5145], ["Ga", 0.3333, 0.6667, 0.5145], ["Ga", 0.3333, 0.1667, 0.5145], ["Ga", 0.5, 0.5, 0.5145], ["Ga", 0.6667, 0.8333, 0.5145], ["Ga", 0.5, 0.0, 0.5145], ["Ga", 0.6667, 0.3333, 0.5145], ["Ga", 0.8333, 0.6667, 0.5145], ["Ga", 0.8333, 0.1667, 0.5145], ["N", 0.1667, 0.6667, 0.5001], ["N", 0.3333, 1.0, 0.5001], ["N", 0.1667, 0.1667, 0.5001], ["N", 0.3333, 0.5, 0.5001], ["N", 0.5, 0.8333, 0.5001], ["N", 0.5, 0.3333, 0.5001], ["N", 0.6667, 0.6667, 0.5001], ["N", 0.8333, 1.0, 0.5001], ["N", 0.6667, 0.1667, 0.5001], ["N", 0.8333, 0.5, 0.5001], ["N", 0.0, 0.8333, 0.5001], ["N", 1.0, 0.3333, 0.5001], ["Ga", 0.1667, 0.6667, 0.4561], ["Ga", 0.3333, 1.0, 0.4561], ["Ga", 0.1667, 0.1667, 0.4561], ["Ga", 0.3333, 0.5, 0.4561], ["Ga", 0.5, 0.8333, 0.4561], ["Ga", 0.5, 0.3333, 0.4561], ["Ga", 0.6667, 0.6667, 0.4561], ["Ga", 0.8333, 1.0, 0.4561], ["Ga", 0.6667, 0.1667, 0.4561], ["Ga", 0.8333, 0.5, 0.4561], ["Ga", 0.0, 0.8333, 0.4561], ["Ga", 1.0, 0.3333, 0.4561], ["N", 0.0, 0.5, 0.4417], ["N", 0.1667, 0.8333, 0.4417], ["N", 0.0, 0.0, 0.4417], ["N", 0.1667, 0.3333, 0.4417], ["N", 0.3333, 0.6667, 0.4417], ["N", 0.3333, 0.1667, 0.4417], ["N", 0.5, 0.5, 0.4417], ["N", 0.6667, 0.8333, 0.4417], ["N", 0.5, 0.0, 0.4417], ["N", 0.6667, 0.3333, 0.4417], ["N", 0.8333, 0.6667, 0.4417], ["N", 0.8333, 0.1667, 0.4417], ["Ga", 0.0, 0.5, 0.3976], ["Ga", 0.1667, 0.8333, 0.3976], ["Ga", 0.0, 0.0, 0.3976], ["Ga", 0.1667, 0.3333, 0.3976], ["Ga", 0.3333, 0.6667, 0.3976], ["Ga", 0.3333, 0.1667, 0.3976], ["Ga", 0.5, 0.5, 0.3976], ["Ga", 0.6667, 0.8333, 0.3976], ["Ga", 0.5, 0.0, 0.3976], ["Ga", 0.6667, 0.3333, 0.3976], ["Ga", 0.8333, 0.6667, 0.3976], ["Ga", 0.8333, 0.1667, 0.3976], ["N", 0.1667, 0.6667, 0.3832], ["N", 0.3333, 1.0, 0.3832], ["N", 0.1667, 0.1667, 0.3832], ["N", 0.3333, 0.5, 0.3832], ["N", 0.5, 0.8333, 0.3832], ["N", 0.5, 0.3333, 0.3832], ["N", 0.6667, 0.6667, 0.3832], ["N", 0.8333, 1.0, 0.3832], ["N", 0.6667, 0.1667, 0.3832], ["N", 0.8333, 0.5, 0.3832], ["N", 0.0, 0.8333, 0.3832], ["N", 1.0, 0.3333, 0.3832], ["H", 0.3333, 1.0, 0.3603], ["H", 0.1667, 0.1667, 0.3603], ["H", 0.3333, 0.5, 0.3603], ["H", 0.5, 0.8333, 0.3603], ["H", 0.6667, 0.6667, 0.3603], ["H", 0.6667, 0.1667, 0.3603], ["H", 0.8333, 0.5, 0.3603], ["H", 0.0, 0.8333, 0.3603], ["H", 1.0, 0.3333, 0.3603], ["Ga", 0.9996, 0.5003, 0.0002], ["Ga", 0.162, 0.835, 0.9983], ["Ga", 0.9978, 0.0024, 0.9987], ["Ga", 0.1709, 0.3394, 0.9965], ["Ga", 0.3329, 0.6695, 0.9982], ["Ga", 0.3327, 0.1685, 0.0003], ["Ga", 0.4984, 0.4991, 0.0013], ["Ga", 0.6682, 0.8315, 0.0002], ["Ga", 0.4977, 0.9985, 0.0009], ["Ga", 0.665, 0.3315, 0.0012], ["Ga", 0.8344, 0.6666, 0.0016], ["Ga", 0.8321, 0.1656, 0.0009], ["N", 0.165, 0.6696, 0.0134], ["N", 0.3297, 0.9987, 0.0141], ["N", 0.165, 0.1698, 0.0133], ["N", 0.3326, 0.5042, 0.0144], ["N", 0.5011, 0.8332, 0.0136], ["N", 0.4997, 0.332, 0.0155], ["N", 0.6675, 0.666, 0.0153], ["N", 0.8327, 0.0002, 0.0144], ["N", 0.6651, 0.1636, 0.0151], ["N", 0.8331, 0.4986, 0.0148], ["N", 0.9984, 0.8368, 0.0143], ["N", 0.0017, 0.3338, 0.0133], ["Ga", 0.1668, 0.6676, 0.0577], ["Ga", 0.3323, 0.9997, 0.0581], ["Ga", 0.1662, 0.1676, 0.0575], ["Ga", 0.3326, 0.5004, 0.0579], ["Ga", 0.5, 0.8328, 0.058], ["Ga", 0.4999, 0.333, 0.0588], ["Ga", 0.6667, 0.6665, 0.0587], ["Ga", 0.8336, 0.9999, 0.0583], ["Ga", 0.6664, 0.166, 0.0587], ["Ga", 0.8334, 0.4997, 0.0586], ["Ga", 0.0003, 0.8345, 0.0582], ["Ga", 0.0013, 0.3336, 0.0577], ["N", 0.0, 0.5, 0.0729], ["N", 0.1667, 0.8333, 0.0729], ["N", 0.0, 0.0, 0.0729], ["N", 0.1667, 0.3333, 0.0729], ["N", 0.3333, 0.6667, 0.0729], ["N", 0.3333, 0.1667, 0.0729], ["N", 0.5, 0.5, 0.0729], ["N", 0.6667, 0.8333, 0.0729], ["N", 0.5, 0.0, 0.0729], ["N", 0.6667, 0.3333, 0.0729], ["N", 0.8333, 0.6667, 0.0729], ["N", 0.8333, 0.1667, 0.0729], ["Ga", 0.0, 0.5, 0.1169], ["Ga", 0.1667, 0.8333, 0.1169], ["Ga", 0.0, 0.0, 0.1169], ["Ga", 0.1667, 0.3333, 0.1169], ["Ga", 0.3333, 0.6667, 0.1169], ["Ga", 0.3333, 0.1667, 0.1169], ["Ga", 0.5, 0.5, 0.1169], ["Ga", 0.6667, 0.8333, 0.1169], ["Ga", 0.5, 0.0, 0.1169], ["Ga", 0.6667, 0.3333, 0.1169], ["Ga", 0.8333, 0.6667, 0.1169], ["Ga", 0.8333, 0.1667, 0.1169], ["N", 0.1667, 0.6667, 0.1313], ["N", 0.3333, 1.0, 0.1313], ["N", 0.1667, 0.1667, 0.1313], ["N", 0.3333, 0.5, 0.1313], ["N", 0.5, 0.8333, 0.1313], ["N", 0.5, 0.3333, 0.1313], ["N", 0.6667, 0.6667, 0.1313], ["N", 0.8333, 1.0, 0.1313], ["N", 0.6667, 0.1667, 0.1313], ["N", 0.8333, 0.5, 0.1313], ["N", 0.0, 0.8333, 0.1313], ["N", 1.0, 0.3333, 0.1313], ["Ga", 0.1667, 0.6667, 0.1753], ["Ga", 0.3333, 1.0, 0.1753], ["Ga", 0.1667, 0.1667, 0.1753], ["Ga", 0.3333, 0.5, 0.1753], ["Ga", 0.5, 0.8333, 0.1753], ["Ga", 0.5, 0.3333, 0.1753], ["Ga", 0.6667, 0.6667, 0.1753], ["Ga", 0.8333, 1.0, 0.1753], ["Ga", 0.6667, 0.1667, 0.1753], ["Ga", 0.8333, 0.5, 0.1753], ["Ga", 0.0, 0.8333, 0.1753], ["Ga", 1.0, 0.3333, 0.1753], ["N", 0.0, 0.5, 0.1898], ["N", 0.1667, 0.8333, 0.1898], ["N", 0.0, 0.0, 0.1898], ["N", 0.1667, 0.3333, 0.1898], ["N", 0.3333, 0.6667, 0.1898], ["N", 0.3333, 0.1667, 0.1898], ["N", 0.5, 0.5, 0.1898], ["N", 0.6667, 0.8333, 0.1898], ["N", 0.5, 0.0, 0.1898], ["N", 0.6667, 0.3333, 0.1898], ["N", 0.8333, 0.6667, 0.1898], ["N", 0.8333, 0.1667, 0.1898], ["Ga", 0.0, 0.5, 0.2338], ["Ga", 0.1667, 0.8333, 0.2338], ["Ga", 0.0, 0.0, 0.2338], ["Ga", 0.1667, 0.3333, 0.2338], ["Ga", 0.3333, 0.6667, 0.2338], ["Ga", 0.3333, 0.1667, 0.2338], ["Ga", 0.5, 0.5, 0.2338], ["Ga", 0.6667, 0.8333, 0.2338], ["Ga", 0.5, 0.0, 0.2338], ["Ga", 0.6667, 0.3333, 0.2338], ["Ga", 0.8333, 0.6667, 0.2338], ["Ga", 0.8333, 0.1667, 0.2338], ["N", 0.1667, 0.6667, 0.2482], ["N", 0.3333, 1.0, 0.2482], ["N", 0.1667, 0.1667, 0.2482], ["N", 0.3333, 0.5, 0.2482], ["N", 0.5, 0.8333, 0.2482], ["N", 0.5, 0.3333, 0.2482], ["N", 0.6667, 0.6667, 0.2482], ["N", 0.8333, 1.0, 0.2482], ["N", 0.6667, 0.1667, 0.2482], ["N", 0.8333, 0.5, 0.2482], ["N", 0.0, 0.8333, 0.2482], ["N", 1.0, 0.3333, 0.2482], ["H", 0.3333, 1.0, 0.2712], ["H", 0.1667, 0.1667, 0.2712], ["H", 0.3333, 0.5, 0.2712], ["H", 0.5, 0.8333, 0.2712], ["H", 0.6667, 0.6667, 0.2712], ["H", 0.6667, 0.1667, 0.2712], ["H", 0.8333, 0.5, 0.2712], ["H", 0.0, 0.8333, 0.2712], ["H", 1.0, 0.3333, 0.2712], ["O", 0.1861, 0.7042, 0.9119], ["O", 0.7998, 0.5891, 0.9028], ["O", 0.8174, 0.7164, 0.7914], ["Zr", 0.4789, 0.8662, 0.8238], ["Ti", 0.7873, 0.0092, 0.8062], ["Zr", 0.3213, 0.0005, 0.8604], ["N", 0.0183, 0.1741, 0.7219], ["N", 0.3273, 0.1781, 0.7832], ["Zr", 0.5035, 0.3435, 0.7516], ["O", 0.151, 0.5437, 0.8317], ["N", 0.0935, 0.8419, 0.7775], ["N", 0.6344, 0.4314, 0.8266], ["Zr", 0.8288, 0.9976, 0.7031], ["Ti", 0.4246, 0.2999, 0.8194], ["N", 0.4441, 0.9075, 0.868], ["N", 0.3151, 0.3601, 0.8409], ["O", 0.6771, 0.3414, 0.6717], ["Zr", 0.639, 0.6408, 0.8148], ["O", 0.8335, 0.8802, 0.8373], ["N", 0.3337, 0.1761, 0.9571], ["O", 0.6538, 0.6216, 0.8607], ["O", 0.9789, 0.4615, 0.9043], ["O", 0.1632, 0.8334, 0.6738], ["N", 0.6373, 0.841, 0.7918], ["Zr", 0.3052, 0.4995, 0.8046], ["O", 0.1422, 0.3528, 0.7784], ["O", 0.3215, 0.689, 0.9573], ["Ti", 0.3481, 0.3456, 0.9386], ["Ti", 0.0068, 0.3124, 0.6998], ["Zr", 0.9142, 0.6815, 0.7582], ["O", 0.5056, 0.5288, 0.6731], ["O", 0.0048, 0.9888, 0.6737], ["N", 0.3198, 0.8443, 0.7293], ["Zr", 0.8179, 0.3069, 0.9326], ["N", 0.203, 0.3718, 0.9536], ["O", 0.8303, 0.1604, 0.9586], ["Zr", 0.6459, 0.4191, 0.8744], ["Zr", 0.6417, 0.0977, 0.8761], ["Zr", 0.1853, 0.6809, 0.7034], ["N", 0.8578, 0.3279, 0.7278], ["O", 0.6655, 0.3013, 0.9604], ["O", 0.9913, 0.0114, 0.9563], ["Zr", 0.1318, 0.1969, 0.868], ["Zr", 0.3131, 0.9829, 0.7707], ["Ti", 0.9853, 0.8172, 0.6911], ["N", 0.3265, 0.3253, 0.7245], ["N", 0.4717, 0.4752, 0.7891], ["N", 0.2981, 0.8897, 0.8164], ["O", 0.9721, 0.0215, 0.8958], ["O", 0.0364, 0.8323, 0.9017], ["N", 0.1734, 0.3297, 0.6749], ["O", 0.3913, 0.6491, 0.9057], ["O", 0.652, 0.2957, 0.7772], ["Zr", 0.3339, 0.4948, 0.7012], ["Zr", 0.8167, 0.461, 0.6997], ["O", 0.476, 0.9958, 0.9588], ["O", 0.1792, 0.0365, 0.7256], ["Zr", 0.8141, 0.0, 0.9271], ["N", 0.6981, 0.5192, 0.7301], ["N", 0.6745, 0.056, 0.8317], ["O", 0.8364, 0.1787, 0.9008], ["O", 0.2399, 0.2018, 0.9053], ["Zr", 0.0085, 0.9103, 0.8122], ["Zr", 0.1854, 0.5202, 0.9262], ["O", 0.6696, 0.978, 0.7286], ["Zr", 0.8638, 0.7962, 0.8764], ["Zr", 0.411, 0.5357, 0.8741], ["Zr", 0.66, 0.1541, 0.7479], ["Zr", 0.6674, 0.6539, 0.7024], ["O", 0.1261, 0.8386, 0.9571], ["O", 0.4585, 0.6576, 0.8352], ["O", 0.3128, 0.6522, 0.6738], ["O", 0.1607, 0.4943, 0.7213], ["Zr", 0.4989, 0.8098, 0.7544], ["Zr", 0.1187, 0.6965, 0.8122], ["O", 0.7344, 0.8014, 0.9055], ["O", 0.9978, 0.5675, 0.774], ["O", 0.1486, 0.0377, 0.8464], ["O", 0.6922, 0.8216, 0.9591], ["Zr", 0.962, 0.3625, 0.7715], ["N", 0.3432, 0.0119, 0.9102], ["N", 0.8374, 0.6677, 0.6731], ["O", 0.5046, 0.661, 0.7256], ["O", 0.8624, 0.1633, 0.6742], ["O", 0.0006, 0.677, 0.7167], ["O", 0.6195, 0.2417, 0.9076], ["O", 0.6157, 0.9611, 0.9133], ["O", 0.3435, 0.6856, 0.7844], ["Zr", 0.6694, 0.6391, 0.9373], ["O", 0.1867, 0.4116, 0.8863], ["O", 0.6995, 0.8403, 0.6742], ["N", 0.5042, 0.49, 0.9595], ["O", 0.8118, 0.1582, 0.7776], ["O", 0.5055, 0.9842, 0.7759], ["Ti", 0.1944, 0.183, 0.6981], ["O", 0.8357, 0.6539, 0.9595], ["Zr", 0.3631, 0.0208, 0.6996], ["Zr", 0.3992, 0.8443, 0.9209], ["Ti", 0.4708, 0.1394, 0.9381], ["O", 0.4921, 0.4464, 0.9023], ["O", 0.9987, 0.7343, 0.8394], ["Zr", 0.9979, 0.6644, 0.9279], ["O", 0.4893, 0.0073, 0.6718], ["O", 0.8932, 0.3753, 0.8133], ["O", 0.8592, 0.8258, 0.7211], ["O", 0.9951, 0.4883, 0.6742], ["O", 0.992, 0.4946, 0.9576], ["O", 0.3089, 0.146, 0.6716], ["N", 0.4825, 0.19, 0.8479], ["Ti", 0.6957, 0.2979, 0.8215], ["Zr", 0.982, 0.388, 0.8581], ["N", 0.483, 0.1582, 0.7323], ["Zr", 0.1425, 0.0121, 0.9286], ["Zr", 0.1414, 0.1691, 0.7623], ["N", 0.77, 0.3353, 0.8616], ["O", 0.986, 0.2198, 0.8468], ["N", 0.9802, 0.0482, 0.7882]]}, "definitions": "The barrier for holes is the channel's valence edge less the insulator's, and that for electrons is the insulator's conduction edge less the channel's. By our own rule, the glass's valence edge passes over one filled level for every 20 anions, which in oxides usually puts it 0.2 to 0.7 eV under the highest, and with nitrogen can put it further. Its conduction edge passes over up to as many empty levels that are spread over fewer than ten atoms.", "run_times": ["r²SCAN and HSE06 on the channel's crystal (4 atoms): 11 s on 16 vCPUs (Intel Xeon).", "melt, quench and vibrations of the glass with PET-MAD, 6 runs (104 atoms): 1,680 to 4,623 s each on 4 vCPUs (AMD EPYC).", "r²SCAN relaxation of the glass in the DFT code, 6 runs (104 atoms): 252 to 1,016 s each on 16 vCPUs (Intel Xeon).", "levels of the glass in the DFT code, once with HSE06 and twice with dielectric-dependent PBE0, 6 runs (104 atoms): 358 to 567 s each on 16 vCPUs (Intel Xeon).", "melt and quench of the insulator on the channel with PET-MAD, 10 runs (285 atoms): 1,431 to 3,702 s each on 16 vCPUs (AMD EPYC).", "r²SCAN relaxation of the stack in the DFT code, 10 runs (375 atoms): 422 to 1,217 s each on 16 vCPUs (Intel Xeon)."]}